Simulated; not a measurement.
{"formula": "NdRhSi2", "space_group": "Cmcm", "property": "surface energy and work function", "of": {"face": "(0 1 0)", "terminations": ["half a plane of Nd, with Rh at 1.26 Å beneath it as cut", "half a plane of Nd, with Si at 1.09 Å beneath it as cut"]}, "method": {"name": "r²SCAN on a slab", "program": "our DFT code", "known_error": "In our r²SCAN tests, work functions were 0.2 eV too low on average and up to 0.7 (37 faces of 16 crystals), and five elements' mean surface energies within 21% of measurement; compounds' are untested."}, "notes": ["The surface stress is rough: in our test on one face of a metal, it went from 0.8 to 1.9 N/m with the mesh and the thickness.", "The cut leaves half of one plane on each side, and a face that ends in a whole plane can have very different values.", "The cut breaks 28.1 Nd–Si (3.18 to 3.23 Å), 11.2 Nd–Rh (3.24 Å) and 5.6 Rh–Si (2.35 Å) bonds per nm², for the two new faces together.", "The slab's two sides differ, so its energy and stress are their means, and any pair of numbers is in the order of the terminations.", "The slab is bare and stoichiometric. A learned potential (PET-OMat) chose its cut and starting positions, from which r²SCAN relaxed it, with its middle held. A reconstruction may have been missed, and no other thickness was tried.", "The remaining notes are on the crystal's structure and ground state.", "Nd is calculated as trivalent, with its 4f electrons held in the core, so their moment and levels are left out. Its PAW file is pslibrary's, regenerated with an added f projector that was set by agreement with VASP."], "structure": {"cell": {"a": 4.26, "b": 16.739, "c": 4.175}, "sites": [["Nd", "4c", 0, 0.1052, 0.25], ["Rh", "4c", 0, 0.3198, 0.25], ["Si", "4c", 0, 0.4602, 0.25], ["Si", "4c", 0, 0.7505, 0.25]], "relaxed_in": "r²SCAN", "starting_structure": "a calculated one from the Materials Project", "slab": {"atoms": 32, "thickness_A": 16.7, "surface_cell": {"a": 5.96, "b": 5.96, "gamma": 88.8}}}, "values": {"mean_surface_energy_J_per_m2": 1.81, "work_function_eV": [2.67, 2.75], "mean_tensile_surface_stress_averaged_over_directions_N_per_m": 2.4, "outer_atoms_move_out_from_slab_middle_A": [{"Nd": -0.29}, {"Nd": -0.24}]}, "ground_state": {"method": "r²SCAN", "program": "our DFT code", "energy_above_hull_meV_per_atom": 6, "magnetic_order_without_4f_moments": "none"}, "notes_on_the_results": {"notes": ["Another cut of this face gives 1.67 J/m², as the mean of its two sides.", "Another cut of this face gives 1.71 J/m², as the mean of its two sides.", "Another cut of this face gives 1.66 J/m²."]}, "run_times": {"this_property": ["The learned potential PET-OMat, first guess at the structure, which DFT may not use (8 atoms): 12 s on 4 vCPUs (AMD EPYC).", "The learned potential PET-OMat, screening and relaxations of candidate slabs, 3 runs (at most 112 atoms): from 34 s (1 face) to 3.2 min (13 faces) on 16 vCPUs (AMD EPYC), summing to 4.6 min.", "Our DFT code, r²SCAN relaxation in a fixed cell, 6 runs (cell with vacuum): from 14 s (16 atoms, 81 k-points, 4 steps) to 59 s (32 atoms, 45 k-points, 6 steps) on 16 vCPUs (AMD EPYC), summing to 4.1 min.", "Our DFT code, r²SCAN single point, 11 runs: from 17 s (8 atoms, 1,352 k-points) to 62 s (32 atoms, 100 k-points, cell with vacuum) on 16 vCPUs (AMD EPYC), summing to 6.5 min.", "Together these used 4.1 vCPU-hours.", "These runs were for 6 cuts of its faces together."]}}